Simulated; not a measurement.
{"property": "formation energy and charge levels of a defect in a 2D semiconductor or insulator", "host": "monolayer PtSe₂ (1T)", "formula": "PtSe2", "defect": "the atoms of NH₃ on a site of Se", "symbol": "NH₃_Se", "series": ["Groups on a site of Se, in monolayer PtSe₂, with what is put in changing", "Monolayers with NH₃ on the site of an anion, with the host changing"], "method": "Plane-wave PAW DFT in our DFT code, on a free-standing monolayer that repeats only in its plane, with no symmetry and no vibrations. r²SCAN+rVV10 made 80 rough relaxations in a cell of 36 sites at one k-point, from different sites, remade bonds, random moves and net spins, and from the lowest neutral shapes among 120 relaxations in a learned potential. The search had no starts from the learned potential PET-MAD. In 3,051 other cases its starts gave a neutral form over 0.1 eV (4% of a typical gap) below the other first starts' in 1.0%, and such a form of another defect in 2.4%. That test covered only neutral states. r²SCAN+rVV10 relaxed the lowest few at each charge in the main cell of 75 sites at Γ, and HSE06, which has no dispersion here, relaxed the lowest few of those, and each charge's shape at the next. r²SCAN+rVV10 also tried HSE06's lowest. rev-vdW-DF2 relaxed only r²SCAN+rVV10's lowest, or failing that HSE06's. Each of these three functionals has its own lattice, which is held. Forces were brought under 0.025 eV/Å. The charges from −2 to +2 were tried. The screened hybrid is a single point on HSE06's structure. It is r²SCAN with a share of exact exchange that follows the sheet's calculated screening, from 6% at short range to 100% at long range. Spin–orbit coupling is only in the values that name it, which are single points with any moment along the normal. Each listed charge's lowest state in the main cell was tested by our DFT code's search for lower electronic states. A charged cell is corrected to a lone defect by our own form of the dielectric-slab correction (after Komsa and others, Phys. Rev. X 4, 031044), with r²SCAN+rVV10's static polarisabilities and the far atoms' potentials.", "lab_check_and_known_error": "This kind missed its lab check for levels, sites and ionisation energies, and passed it for the type of doping. The levels were measured by tunnelling in Mo and W dichalcogenides on substrates, while these sheets are free, and are themselves uncertain by 0.1 to 0.35 eV. With spin–orbit shifts added, HSE06's one-electron levels missed 21 measured depths by 0.30 eV on average (14% of the gap, against a mark of 10%), mostly by being shallower, and ordered 87% of clearly different pairs rightly. Its charge transition levels missed 12 by 0.29 eV (15%), the screened hybrid's by 0.27 (14%), and both ordered only 55% rightly. HSE06 had the measured type of doping in 24 of 26 cases, and the site, shape or spin in 10 of 14, some of them measured on thicker crystals, and two hosts' ionisation energies missed by 3% on average. Before doubtful measurements were set aside those were 25 of 29, 10 of 15 and, for three hosts, 6%. No formation energy was checked against a measurement. In r²SCAN+rVV10, and mostly in Mo and W dichalcogenides, a cell about twice as large moved formation energies and levels by 0.02 eV on average (under 1% of the mean energy or gap), though a shallow carrier's can move by 0.2. In that functional VASP repeated 49 formation energies to 0.02 eV on average (0.7% of their mean size), and 99 levels to under 0.01 eV (0.3% of the gap). In 59 cases from across this kind, a search with three times the starts found an HSE06 state that was over 0.1 eV lower (4% of a typical gap) at 10 of 195 charges, by up to 0.85 eV, though at none in a Mo or W dichalcogenide.", "definitions": "A defect counts as named while its guests stay near their sites and no other atom leaves its own by most of a bond. Other defects of the same atoms, such as swaps, weren't searched in full. Charge transition levels are thermodynamic, between the lowest shapes and spins found at each charge, and include the weakly screened energy of charging a sheet in vacuum. Of the band gaps, only the screened hybrid's and G₀W₀'s have that energy too, so a level just beyond another method's edge (a negative depth) can be inside a free sheet's gap. The screened hybrid's depths can be a few tenths of an eV too large, as its gap is mostly wider than G₀W₀'s and lacks spin–orbit coupling. A substrate or a dielectric would narrow the gap, and make donors and acceptors shallower. A carrier spreads over the cell if its mean weight on the outer half of the atoms is over 60% of that on all. A charge that is only such a carrier isn't counted, and a method that doesn't hold a charge has no value for its levels. A defect that is positive at mid-gap acts as a donor, and one that is negative as an acceptor, while a neutral one may still be a deep trap. There two charges are given where a level lies within 0.1 eV, and a neutral defect's spread carrier counts as given up. The screening length is 2π times the in-plane polarisability. One-electron levels are Kohn–Sham eigenvalues above that method's valence band, aligned by the far atoms with no charge correction. They're among the ten bands on either side of the last filled one, less those that spread over the cell. Without spin or spin–orbit coupling each holds two electrons. HSE06's solid reservoirs have r²SCAN+rVV10's cells, which are scaled to its own minimum unless they hold layers, chains or molecules. In a limit that is rich in one of the host's elements, the monolayer sets the other's, and no further compound is considered. A method in which the monolayer is unstable against its elements has no such limits. Heights count from the bent sheet, and nearest atoms are in Å from the defect's middle, with z along the normal. Moments are Hirshfeld's. A small v is a vacancy.", "notes": ["HSE06 suits metals poorly, so its formation energies that rest on metallic Pt are less sure, though the levels don't rest on that. In HSE06, r²SCAN+rVV10 and rev-vdW-DF2 that metal has a cohesion of about 4.9, 6.1 and 5.9 eV an atom.", "NH₃_Se(+2) fits the model of its charge poorly, so its correction is less sure.", "NH₃_Se(0) has opposed moments in HSE06, which favours them, so it may be a broken-symmetry stand-in for the true spin state. Its largest moment is 0.4 μB there, and 0.3 in r²SCAN+rVV10.", "In HSE06 the level to the charge -2 lies well inside the conduction band, and isn't listed."], "host_values": {"lattice_constants_Å": {"HSE06": [3.692], "r²SCAN+rVV10": [3.684], "rev-vdW-DF2": [3.719]}, "bonds_in_HSE06_Å": {"Pt–Se": [2.5]}, "band_gap_eV": {"HSE06": 1.98, "screened hybrid": 2.47, "r²SCAN+rVV10": 1.57, "rev-vdW-DF2": 1.3, "r²SCAN+rVV10 with spin–orbit coupling": 1.4, "G₀W₀ from r²SCAN, on HSE06's structure": 2.35}, "valence_band_from_the_vacuum_eV": {"HSE06": -6.13, "screened hybrid": -6.44, "r²SCAN+rVV10": -5.95, "rev-vdW-DF2": -5.86, "r²SCAN+rVV10 with spin–orbit coupling": -5.75}, "static_screening_length_in_r²SCAN+rVV10_Å": 45.9, "formation_energy_eV_per_formula_unit": {"HSE06": -1.55, "r²SCAN+rVV10": -1.06, "rev-vdW-DF2": -0.88}}, "formation_energy_when_neutral_eV": {"from N₂ gas, H₂ gas and solid Se (P3_121)": {"HSE06": 0.41, "r²SCAN+rVV10": 0.32, "rev-vdW-DF2": 0.37}, "on the two limits": "They are lower bounds, since a guest's own compounds with the host's elements may form first, which can raise them by several eV.", "Pt-rich, with N from N₂ gas and H from H₂ gas": {"HSE06": -0.37, "r²SCAN+rVV10": -0.21, "rev-vdW-DF2": -0.07}, "Se-rich, with N from N₂ gas and H from H₂ gas": {"HSE06": 0.41, "r²SCAN+rVV10": 0.32, "rev-vdW-DF2": 0.37}}, "charge_with_the_Fermi_level_at_mid_gap": {"HSE06": "0", "screened hybrid": "0", "r²SCAN+rVV10": "0", "rev-vdW-DF2": "0"}, "charges_stable_within_the_gap": {"HSE06": [1, 0, -1], "screened hybrid": [1, 0, -1]}, "charge_transition_levels": [{"transition": "(+2/+1)", "caution": "Some of these results are doubtful; see the notes after them.", "from_the_vacuum_eV": {"HSE06": -6.57, "screened hybrid": -6.62, "r²SCAN+rVV10": -6.61, "rev-vdW-DF2": -6.57, "r²SCAN+rVV10 with spin–orbit coupling": -6.58}, "above_the_valence_band_eV": {"HSE06": -0.44, "screened hybrid": -0.17, "r²SCAN+rVV10": -0.66, "rev-vdW-DF2": -0.71, "r²SCAN+rVV10 with spin–orbit coupling": -0.83}, "below_the_conduction_band_eV": {"HSE06": 2.41, "screened hybrid": 2.65, "r²SCAN+rVV10": 2.23, "rev-vdW-DF2": 2.01, "r²SCAN+rVV10 with spin–orbit coupling": 2.22}, "notes_on_the_results": {"caution": ["At the charge +2 the same atoms were 1.1 eV lower as another defect, in r²SCAN+rVV10's rough search, though against the neutral state the counted one then gained most of that in the main cell."]}}, {"transition": "(+1/0)", "from_the_vacuum_eV": {"HSE06": -5.75, "screened hybrid": -5.76, "r²SCAN+rVV10": -5.69, "rev-vdW-DF2": -5.69, "r²SCAN+rVV10 with spin–orbit coupling": -5.66}, "above_the_valence_band_eV": {"HSE06": 0.38, "screened hybrid": 0.69, "r²SCAN+rVV10": 0.26, "rev-vdW-DF2": 0.18, "r²SCAN+rVV10 with spin–orbit coupling": 0.09}, "below_the_conduction_band_eV": {"HSE06": 1.59, "screened hybrid": 1.79, "r²SCAN+rVV10": 1.31, "rev-vdW-DF2": 1.13, "r²SCAN+rVV10 with spin–orbit coupling": 1.31}}, {"transition": "(0/-1)", "from_the_vacuum_eV": {"HSE06": -4.52, "screened hybrid": -4.52, "r²SCAN+rVV10": -4.51, "rev-vdW-DF2": -4.57, "r²SCAN+rVV10 with spin–orbit coupling": -4.49}, "above_the_valence_band_eV": {"HSE06": 1.62, "screened hybrid": 1.92, "r²SCAN+rVV10": 1.44, "rev-vdW-DF2": 1.29, "r²SCAN+rVV10 with spin–orbit coupling": 1.26}, "below_the_conduction_band_eV": {"HSE06": 0.36, "screened hybrid": 0.55, "r²SCAN+rVV10": 0.13, "rev-vdW-DF2": 0.01, "r²SCAN+rVV10 with spin–orbit coupling": 0.13}}], "agreement_of_the_methods": "HSE06, r²SCAN+rVV10 and rev-vdW-DF2 agree on the sign of the formation energy from the elements, and span 0.09 eV, or 22% of the largest. HSE06, screened hybrid, r²SCAN+rVV10 and rev-vdW-DF2 agree on its charge at mid-gap. From the vacuum, the 4 functionals' (+2/+1) levels span 0.05 eV, or 3% of HSE06's gap. From the vacuum, the 4 functionals' (+1/0) levels span 0.07 eV, or 4% of HSE06's gap. From the vacuum, the 4 functionals' (0/-1) levels span 0.06 eV, or 3% of HSE06's gap.", "states": [{"charge": 2, "method": "HSE06", "net_spin_μB": 0, "structure": "One N lies 0.73 Å outwards and 0.83 Å sideways from a site of Se, with 3 H at 1.02 Å and 1 Pt at 2.21 Å. From it, that site's other neighbours are 2 Pt at 3.45 Å. One H lies 0.85 Å outwards and 0.88 Å sideways from a site of Se, with 1 N at 1.02 Å. One H lies 1.53 Å beyond the sheet's outer plane of atoms, leaning from its nearest atom, with 1 N at 1.02 Å. One H lies 0.82 Å outwards and 0.83 Å sideways from a site of Se, with 1 N at 1.02 Å.", "Bader_charges_e": ["N -1.05", "H +0.41", "H +0.43", "H +0.41"], "one_electron_levels_in_the_gap_eV": {"HSE06": ["0.76: empty, 61% on Se, 33% on Pt, 5% on H", "1.30: empty, 57% on Se, 41% on Pt"], "r²SCAN+rVV10 with spin–orbit coupling": ["0.21 (×2): empty", "0.70 (×2): empty"]}, "charge_correction_eV": 3.05, "nearest_atoms": ["N -0.12 0.07 2.13", "H 0.79 0.51 2.23", "H -0.67 0.35 2.94", "H 0.01 -0.93 2.21", "Pt -1.29 0.74 0.38", "Pt 0.59 -2.51 -0.03", "Pt 2.47 0.74 -0.03", "Se 2.45 2.80 1.35", "Se -1.20 -3.53 1.35", "Se -3.22 -0.37 1.49", "Se -1.29 2.97 1.49", "Se 0.50 1.75 -1.10", "Se -1.27 -1.31 -1.10", "Se 2.41 -1.40 -1.32", "Se 2.43 -3.53 1.26", "Se 4.27 -0.35 1.26"], "next_states_found": [{"higher_by_eV": {"HSE06": 2.18}, "net_spin_μB": 0, "structure": "One Se lies 0.41 Å outwards and 1.19 Å sideways from a site of Se, with 1 N at 1.95 Å and 2 Pt at 2.48 and 2.65 Å. From it, that site's other neighbours are 1 Pt at 3.68 Å. One N lies 0.66 Å outwards and 1.25 Å sideways from a site of Se, with 2 H at 1.02 Å, 1 Se at 1.95 Å and 1 Pt at 2.26 Å. From it, that site's other neighbours are 2 Pt at 3.06 and 3.90 Å. One H lies 0.66 Å inwards and 0.80 Å sideways from a site of Se, with 2 Pt at 1.76 and 1.82 Å. One H lies 0.90 Å outwards and 0.26 Å sideways from a site of Se, with 1 N at 1.02 Å. One H lies 1.49 Å beyond the sheet's outer plane of atoms, leaning from its nearest atom, with 1 N at 1.02 Å. Around a taken site of Se, Pt–Pt has closed from 3.69 to 3.21 Å. Those two sites are 3.69 Å apart, in one plane of atoms. The sheet bends by 0.2 Å across the cell."}]}, {"charge": 1, "method": "HSE06", "net_spin_μB": 1, "structure": "One N lies 0.62 Å outwards and 0.81 Å sideways from a site of Se, with 3 H at 1.02 Å and 1 Pt at 2.17 Å. From it, that site's other neighbours are 2 Pt at 3.35 Å. One H lies 0.83 Å outwards and 1.04 Å sideways from a site of Se, with 1 N at 1.02 Å. One H lies 1.44 Å outwards and 1.35 Å sideways from a site of Se, with 1 N at 1.02 Å. One H lies 0.50 Å outwards and 0.62 Å sideways from a site of Se, with 1 N at 1.02 Å.", "largest_moments_μB": ["Se 0.32", "Pt 0.25", "Se 0.07", "Pt 0.06"], "Bader_charges_e": ["N -1.05", "H +0.41", "H +0.42", "H +0.41"], "one_electron_levels_in_the_gap_eV": {"HSE06": ["0.31: up, filled, 66% on Se, 28% on Pt, 5% on H", "1.13: up, empty, 57% on Se, 40% on Pt", "1.04: down, empty, 58% on Se, 35% on Pt, 6% on H", "1.65: down, empty, 56% on Se, 40% on Pt"], "r²SCAN+rVV10 with spin–orbit coupling": ["0.14: filled", "0.48: empty", "0.67: empty", "1.00: empty"]}, "charge_correction_eV": 0.79, "nearest_atoms": ["N -0.14 0.09 2.02", "H 0.65 0.70 2.22", "H -0.73 0.07 2.84", "H 0.23 -0.86 1.88", "Pt -1.35 0.78 0.35", "Pt 0.59 -2.48 -0.02", "Pt 2.44 0.72 -0.03", "Se 2.40 2.81 1.37", "Se -3.26 -0.35 1.48", "Se -1.22 -3.53 1.33", "Se -1.34 3.00 1.49", "Se -1.28 -1.28 -1.08", "Se 0.47 1.75 -1.10", "Se 2.39 -1.38 -1.31", "Se 2.42 -3.54 1.25", "Se 4.24 -0.36 1.27", "Pt 0.54 3.93 0.12"], "next_states_found": [{"higher_by_eV": {"HSE06": 0.01}, "net_spin_μB": 1, "structure": "One N lies 0.64 Å outwards and 0.83 Å sideways from a site of Se, with 3 H at 1.02 Å and 1 Pt at 2.18 Å. From it, that site's other neighbours are 2 Pt at 3.37 Å. One H lies 0.65 Å outwards and 0.82 Å sideways from a site of Se, with 1 N at 1.02 Å. One H lies 0.70 Å outwards and 0.88 Å sideways from a site of Se, with 1 N at 1.02 Å. One H lies 1.47 Å outwards and 1.39 Å sideways from a site of Se, with 1 N at 1.02 Å."}]}, {"charge": 0, "method": "HSE06", "net_spin_μB": 0, "structure": "One N lies 0.53 Å outwards and 0.79 Å sideways from a site of Se, with 3 H at 1.02 Å and 1 Pt at 2.15 Å. From it, that site's other neighbours are 2 Pt at 3.29 Å. One H lies 0.53 Å outwards and 0.87 Å sideways from a site of Se, with 1 N at 1.02 Å. One H lies 0.48 Å outwards and 0.81 Å sideways from a site of Se, with 1 N at 1.02 Å. One H lies 1.41 Å outwards and 1.28 Å sideways from a site of Se, with 1 N at 1.02 Å.", "largest_moments_μB": ["Se 0.37", "Se -0.37", "Pt 0.31", "Pt -0.30"], "Bader_charges_e": ["N -1.05", "H +0.42", "H +0.42", "H +0.41"], "one_electron_levels_in_the_gap_eV": {"HSE06": ["0.36: up, filled, 66% on Se, 29% on Pt", "1.66: up, empty, 56% on Se, 39% on Pt, 5% on H", "0.36: down, filled, 66% on Se, 29% on Pt", "1.67: down, empty, 56% on Se, 39% on Pt, 5% on H"], "r²SCAN+rVV10 with spin–orbit coupling": ["0.28: filled", "0.36: filled", "1.02: empty", "1.10: empty"]}, "nearest_atoms": ["N 0.00 -0.18 1.93", "H 0.84 0.40 1.91", "H -0.80 0.45 1.86", "H -0.05 -0.67 2.82", "Pt 0.00 -1.61 0.33", "Pt -1.87 1.71 -0.02", "Pt 1.86 1.71 -0.01", "Se 3.68 0.65 1.34", "Se -3.68 0.66 1.34", "Se -1.94 -2.68 1.48", "Se 1.93 -2.69 1.49", "Se 1.75 -0.51 -1.08", "Se -1.75 -0.50 -1.08", "Se 0.00 2.70 -1.28", "Se -1.85 3.82 1.25", "Se 1.85 3.82 1.25"], "next_states_found": [{"higher_by_eV": {"HSE06": 0.09}, "net_spin_μB": 2, "structure": "One N lies 0.52 Å outwards and 0.77 Å sideways from a site of Se, with 3 H at 1.02 Å and 1 Pt at 2.14 Å. From it, that site's other neighbours are 2 Pt at 3.27 Å. One H lies 0.47 Å outwards and 0.81 Å sideways from a site of Se, with 1 N at 1.02 Å. One H lies 0.51 Å outwards and 0.86 Å sideways from a site of Se, with 1 N at 1.02 Å. One H lies 1.40 Å outwards and 1.26 Å sideways from a site of Se, with 1 N at 1.02 Å."}]}, {"charge": -1, "method": "HSE06", "net_spin_μB": 1, "structure": "One N lies 0.45 Å outwards and 0.76 Å sideways from a site of Se, with 3 H at 1.02 (×2) and 1.04 Å and 1 Pt at 2.12 Å. From it, that site's other neighbours are 2 Pt at 3.18 and 3.22 Å. One H lies 0.63 Å outwards and 1.01 Å sideways from a site of Se, with 1 N at 1.02 Å. One H lies 0.15 Å outwards and 0.60 Å sideways from a site of Se, with 1 N at 1.04 Å. One H lies 1.30 Å outwards and 1.20 Å sideways from a site of Se, with 1 N at 1.01 Å. Of the host's atoms, these have drawn apart: Pt–Se from 2.50 to 2.95 Å. The sheet bends by 0.2 Å across the cell.", "largest_moments_μB": ["Se 0.37", "Pt 0.35"], "Bader_charges_e": ["N -1.06", "H +0.41", "H +0.43", "H +0.40"], "one_electron_levels_in_the_gap_eV": {"HSE06": ["0.39: up, filled, 67% on Se, 30% on Pt", "0.87: up, filled, 67% on Se, 29% on Pt", "0.85: down, filled, 68% on Se, 26% on Pt, 5% on H", "1.73: down, empty, 55% on Se, 40% on Pt"], "r²SCAN+rVV10 with spin–orbit coupling": ["0.41: filled", "0.72: filled", "0.80: filled", "1.18: empty"]}, "charge_correction_eV": 0.68, "nearest_atoms": ["N 0.01 -0.19 1.84", "H 0.94 0.19 2.01", "H -0.60 0.59 1.51", "H -0.35 -0.58 2.70", "Pt 0.02 -1.67 0.31", "Pt -1.84 1.64 0.01", "Pt 1.89 1.65 -0.02", "Se 3.70 0.60 1.35", "Se -1.92 -2.72 1.48", "Se -1.73 -0.55 -1.07", "Se -3.69 0.64 1.29", "Se 1.95 -2.73 1.50", "Se 1.78 -0.56 -1.09", "Se 0.01 2.63 -1.26", "Se -1.88 3.77 1.21", "Se 1.85 3.76 1.24", "Pt 3.70 -1.58 0.11"]}], "lowest_neutral_shapes_of_the_search": [{"method": "r²SCAN+rVV10, roughly, in the small cell", "above_the_lowest_eV": 0.0, "net_spin_μB": 0, "structure": "One N lies 0.51 Å outwards and 0.79 Å sideways from a site of Se, with 3 H at 1.02 Å and 1 Pt at 2.17 Å. From it, that site's other neighbours are 2 Pt at 3.28 Å. One H lies 0.57 Å outwards and 0.92 Å sideways from a site of Se, with 1 N at 1.02 Å. One H lies 0.37 Å outwards and 0.75 Å sideways from a site of Se, with 1 N at 1.03 Å. One H lies 1.38 Å outwards and 1.29 Å sideways from a site of Se, with 1 N at 1.02 Å."}, {"method": "r²SCAN+rVV10, roughly, in the small cell", "above_the_lowest_eV": 1.88, "net_spin_μB": 0, "structure": "One N lies 0.23 Å inwards and 0.50 Å sideways from a site of Se, with 2 H at 1.02 and 1.04 Å and 2 Pt at 2.15 Å. From it, that site's other neighbours are 1 Pt at 3.01 Å. One H lies 0.14 Å inwards and 0.54 Å sideways from a site of Se, with 1 N at 1.04 Å. One H lies 0.72 Å outwards and 0.87 Å sideways from a site of Se, with 1 N at 1.02 Å. One H lies 1.15 Å beyond the sheet's outer plane of atoms, leaning from its nearest atom, with 1 Se at 1.50 Å."}], "run_times": ["r²SCAN+rVV10 single point in our DFT code (36 atoms): 16 s on 4 vCPUs (AMD EPYC).", "r²SCAN+rVV10 rough relaxations of the search, up to eight in turn, in our DFT code, 15 runs (39 atoms): 116 to 1,012 s each on 4 vCPUs (AMD EPYC 9755).", "relaxations with a learned potential, and not DFT (39 atoms): 6 s on one shared H100.", "r²SCAN+rVV10 single point in our DFT code, 7 runs (75 to 78 atoms): 33 to 179 s each on 16 vCPUs (AMD EPYC, AMD EPYC 9755).", "r²SCAN+rVV10 relaxation in our DFT code, 14 runs (78 atoms): 181 to 540 s each on 16 vCPUs (AMD EPYC 9755, Intel Xeon 6975P-C).", "HSE06 single point in our DFT code (75 atoms): 195 s on 16 vCPUs (AMD EPYC).", "HSE06 relaxation in our DFT code, 16 runs (78 atoms): 15 to 46 s each on one H100.", "HSE06 search for a lower electronic state in our DFT code, 6 runs (78 atoms): 35 to 56 s each on one H100.", "r²SCAN+rVV10 search for a lower electronic state in our DFT code, 5 runs (78 atoms): 366 to 1,548 s each on 16 vCPUs (AMD EPYC 9755).", "screened hybrid single point in our DFT code (75 atoms): 23 s on one H200.", "screened hybrid single point with a search for a lower electronic state in our DFT code, 5 runs (78 atoms): 42 to 89 s each on one H100.", "rev-vdW-DF2 single point in our DFT code (75 atoms): 33 s on 16 vCPUs (AMD EPYC).", "rev-vdW-DF2 relaxation with a search for a lower electronic state in our DFT code, 5 runs (78 atoms): 210 to 527 s each on 16 vCPUs (AMD EPYC 9755).", "r²SCAN+rVV10 spin–orbit single point in our DFT code (75 atoms): 12 s on one H100.", "r²SCAN+rVV10 spin–orbit single point with a search for a lower electronic state in our DFT code, 5 runs (78 atoms): 19 to 38 s each on one H100."]}